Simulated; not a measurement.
{"formula": "Fe2O3", "space_group": "Cmcm", "property": "Bader charges", "method": {"name": "r²SCAN+U (U = 2.5 eV on Fe), with Bader's analysis of the density", "program": "our DFT code", "known_error": "In our tests on over 100 crystals, our DFT code's and VASP's mean charges of an element differed by 0.01 e in the median, and by about 0.3 e at most, in perchlorates, where our DFT code's match a calculation with all the electrons."}, "notes": ["A Bader charge is not an oxidation state: in a salt it's usually smaller, and in an alloy it also counts how the atoms share the space.", "Our own script averages the atoms' charges, and gives any maximum of the density on a bond between two like atoms of a non-metal or metalloid to those atoms.", "The remaining notes are on the crystal's structure and ground state.", "In our tests on oxides, the gap in r²SCAN with a U missed measured ones by 0.5 eV on average, and was about as often too wide as too narrow.", "r²SCAN+U can choose the wrong magnetic order, or give one to a crystal that really has none."], "values": {"mean_charges_e": {"Fe": 1.89, "O": -1.26}, "mean_basin_volumes_Å3": {"Fe": 7.5, "O": 10.9}}, "structure": {"cell": {"a": 2.816, "b": 9.438, "c": 7.19}, "sites": [["Fe", "4a", 0, 0, 0], ["Fe", "4c", 0, 0.2461, 0.25], ["O", "4c", 0, 0.8963, 0.25], ["O", "8f", 0, 0.3616, 0.5761]], "relaxed_in": "r²SCAN+U (U = 2.5 eV on Fe)", "starting_structure": "a calculated one from the Materials Project"}, "ground_state": {"method": "r²SCAN+U", "program": "our DFT code", "energy_above_hull_meV_per_atom": 176, "magnetic_order": "ferrimagnetic"}, "notes_on_the_results": {"notes": ["The remaining notes are on the crystal's structure and ground state.", "The crystal lies 176 meV per atom above another structure of this formula, a measured one (COD 2101167) in space group R-3c.", "Its opposed Fe moments are equal, as in an antiferromagnet, and it counts as ferrimagnetic only because no symmetry relates their sites."]}, "run_times": {"this_property": ["Our DFT code, r²SCAN+U single point with Bader charges (10 atoms, 432 k-points, spin-polarised): 38 s on 4 vCPUs (AMD EPYC)."]}}